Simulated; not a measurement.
{"formula": "Li4Mo5O17", "space_group": "P-1", "property": "electric field gradients and quadrupole couplings", "method": {"name": "r²SCAN", "program": "dft", "known_error": "In our tests on 74 crystals, 83 quadrupole couplings of various elements lay typically 10% from the measured ones, and within 25% four times in five, though small ones can be far off."}, "notes": ["The gradients are for atoms at rest. Vzz is the tensor's principal value of largest size. A coupling is the size of eQVzz/h, for the isotope's tabulated quadrupole moment Q (Stone, IAEA, INDC(NDS)-0833, 2021). A site's number counts its element's sites in the structure's order.", "The remaining notes are on the crystal's structure and ground state.", "In a wide-gap oxide of Ti, V, Nb, Ta, Mo or W, the gap in r²SCAN is typically 0 to 15% below the measured edge of absorption, by our tests."], "caution": "Some of these results are doubtful; see the notes after them.", "values": {"sites": {"Li1": {"Vzz_1e21_V_per_m2": -0.128, "asymmetry": 0.32, "Vzz_axis": "towards a neighbouring O", "isotope": "7Li", "quadrupole_coupling_size_MHz": 0.124, "highest_NQR_line_MHz": 0.063}, "Li2": {"Vzz_1e21_V_per_m2": -0.108, "asymmetry": 0.55, "Vzz_axis": "towards a neighbouring O", "isotope": "7Li", "quadrupole_coupling_size_MHz": 0.105, "highest_NQR_line_MHz": 0.055}, "Li3": {"Vzz_1e21_V_per_m2": -0.078, "asymmetry": 0.79, "Vzz_axis": "at 34° to its shortest bond (to O)", "isotope": "7Li", "quadrupole_coupling_size_MHz": 0.076, "highest_NQR_line_MHz": 0.042}, "Li4": {"Vzz_1e21_V_per_m2": -0.095, "asymmetry": 0.48, "Vzz_axis": "at 88° to its shortest bond (to O)", "isotope": "7Li", "quadrupole_coupling_size_MHz": 0.091, "highest_NQR_line_MHz": 0.047}, "Mo1": {"Vzz_1e21_V_per_m2": 8.51, "asymmetry": 0.41, "isotope": "95Mo", "quadrupole_coupling_size_MHz": 4.52, "highest_NQR_line_MHz": 1.32}, "Mo2": {"Vzz_1e21_V_per_m2": 11.0, "asymmetry": 0.47, "isotope": "95Mo", "quadrupole_coupling_size_MHz": 5.84, "highest_NQR_line_MHz": 1.68}, "Mo3": {"Vzz_1e21_V_per_m2": 11.3, "asymmetry": 0.29, "isotope": "95Mo", "quadrupole_coupling_size_MHz": 6.03, "highest_NQR_line_MHz": 1.78}, "Mo4": {"Vzz_1e21_V_per_m2": 8.38, "asymmetry": 0.95, "isotope": "95Mo", "quadrupole_coupling_size_MHz": 4.46, "highest_NQR_line_MHz": 1.19}, "Mo5": {"Vzz_1e21_V_per_m2": 11.0, "asymmetry": 0.34, "isotope": "95Mo", "quadrupole_coupling_size_MHz": 5.87, "highest_NQR_line_MHz": 1.72}, "O1": {"Vzz_1e21_V_per_m2": 1.52, "asymmetry": 0.3, "isotope": "17O", "quadrupole_coupling_size_MHz": 0.941, "highest_NQR_line_MHz": 0.277}, "O2": {"Vzz_1e21_V_per_m2": 2.31, "asymmetry": 0.21, "isotope": "17O", "quadrupole_coupling_size_MHz": 1.43, "highest_NQR_line_MHz": 0.426}, "O3": {"Vzz_1e21_V_per_m2": 2.31, "asymmetry": 0.7, "isotope": "17O", "quadrupole_coupling_size_MHz": 1.43, "highest_NQR_line_MHz": 0.398}, "O4": {"Vzz_1e21_V_per_m2": -1.56, "asymmetry": 0.54, "isotope": "17O", "quadrupole_coupling_size_MHz": 0.963, "highest_NQR_line_MHz": 0.275}, "O5": {"Vzz_1e21_V_per_m2": 0.99, "asymmetry": 0.32, "isotope": "17O", "quadrupole_coupling_size_MHz": 0.61, "highest_NQR_line_MHz": 0.179}, "O6": {"Vzz_1e21_V_per_m2": 2.9, "asymmetry": 0.51, "isotope": "17O", "quadrupole_coupling_size_MHz": 1.79, "highest_NQR_line_MHz": 0.515}, "O7": {"Vzz_1e21_V_per_m2": -3.93, "asymmetry": 0.72, "isotope": "17O", "quadrupole_coupling_size_MHz": 2.43, "highest_NQR_line_MHz": 0.675}, "O8": {"Vzz_1e21_V_per_m2": 1.95, "asymmetry": 0.28, "isotope": "17O", "quadrupole_coupling_size_MHz": 1.21, "highest_NQR_line_MHz": 0.356}, "O9": {"Vzz_1e21_V_per_m2": 1.51, "asymmetry": 0.46, "isotope": "17O", "quadrupole_coupling_size_MHz": 0.933, "highest_NQR_line_MHz": 0.269}, "O10": {"Vzz_1e21_V_per_m2": 2.26, "asymmetry": 0.37, "isotope": "17O", "quadrupole_coupling_size_MHz": 1.4, "highest_NQR_line_MHz": 0.41}, "O11": {"Vzz_1e21_V_per_m2": -5.46, "asymmetry": 0.94, "isotope": "17O", "quadrupole_coupling_size_MHz": 3.38, "highest_NQR_line_MHz": 0.904}, "O12": {"Vzz_1e21_V_per_m2": -3.67, "asymmetry": 0.56, "isotope": "17O", "quadrupole_coupling_size_MHz": 2.27, "highest_NQR_line_MHz": 0.646}, "O13": {"Vzz_1e21_V_per_m2": -2.34, "asymmetry": 0.89, "isotope": "17O", "quadrupole_coupling_size_MHz": 1.45, "highest_NQR_line_MHz": 0.391}, "O14": {"Vzz_1e21_V_per_m2": 2.53, "asymmetry": 0.4, "isotope": "17O", "quadrupole_coupling_size_MHz": 1.56, "highest_NQR_line_MHz": 0.456}, "O15": {"Vzz_1e21_V_per_m2": 6.32, "asymmetry": 0.7, "isotope": "17O", "quadrupole_coupling_size_MHz": 3.91, "highest_NQR_line_MHz": 1.09}, "O16": {"Vzz_1e21_V_per_m2": -2.52, "asymmetry": 0.84, "isotope": "17O", "quadrupole_coupling_size_MHz": 1.56, "highest_NQR_line_MHz": 0.423}, "O17": {"Vzz_1e21_V_per_m2": -5.1, "asymmetry": 0.83, "isotope": "17O", "quadrupole_coupling_size_MHz": 3.16, "highest_NQR_line_MHz": 0.859}}}, "structure": {"cell": {"a": 6.814, "b": 9.474, "c": 10.816, "alpha": 73.41, "beta": 88.6, "gamma": 68.86}, "sites": [["Li", "2i", 0.0252, 0.2274, 0.0475], ["Li", "2i", 0.1932, 0.5969, 0.3121], ["Li", "2i", 0.1996, 0.717, 0.5663], ["Li", "2i", 0.2526, 0.0548, 0.3575], ["Mo", "2i", 0.1491, 0.0591, 0.6638], ["Mo", "2i", 0.2569, 0.4593, 0.8519], ["Mo", "2i", 0.3593, 0.8804, 0.0255], ["Mo", "2i", 0.3878, 0.3053, 0.6093], ["Mo", "2i", 0.4764, 0.2917, 0.2035], ["O", "2i", 0.0425, 0.4139, 0.9029], ["O", "2i", 0.055, -0.0021, 0.2727], ["O", "2i", 0.0871, 0.1185, 0.4959], ["O", "2i", 0.099, 0.2455, 0.6928], ["O", "2i", 0.1368, 0.8402, 0.0619], ["O", "2i", 0.2086, 0.6496, 0.8656], ["O", "2i", 0.2322, 0.4991, 0.6735], ["O", "2i", 0.247, 0.4004, 0.4606], ["O", "2i", 0.2516, 0.2519, 0.2371], ["O", "2i", 0.3082, 0.0715, 0.0352], ["O", "2i", 0.3408, 0.918, 0.8429], ["O", "2i", 0.3418, 0.8282, 0.6508], ["O", "2i", 0.3679, 0.6745, 0.4149], ["O", "2i", 0.4173, 0.4865, 0.2079], ["O", "2i", 0.4462, 0.3367, 0.0119], ["O", "2i", 0.4557, 0.097, 0.6265], ["O", "2i", 0.458, 0.246, 0.8229]], "relaxed_in": "r²SCAN", "starting_structure": "a calculated one from the Materials Project"}, "ground_state": {"method": "r²SCAN", "program": "dft", "energy_above_hull_meV_per_atom": 2, "magnetic_order": "none"}, "notes_on_the_results": {"notes": ["Where the asymmetry is near 1, Vzz's sign and axis say little."]}, "run_times": {"this_property": ["r²SCAN single point with electric field gradients (52 atoms, 72 k-points): 35 s on 16 vCPUs (AMD EPYC)."]}}